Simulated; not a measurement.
{"material": "amorphous In₇₁Ga₂₉ oxide", "nominal_atomic_percent": {"Ga": 11.6, "In": 28.4, "O": 60.0}, "how_its_cells_were_made": "The learned potential PET-MAD-S 1.6 cooled 6 melts of about 100 atoms (starting temperature 3300 to 4000 K) at 73 to 220 K/ps, with its pressure corrected to DFT's, to 45% of their starting temperature, and then to 300 K in a few ps. VASP, in r²SCAN+rVV10 without spin, then relaxed each glass's atoms and volume at 0 K. Springs kept the hot anions from pairing. So fast a quench leaves more disorder than a real glass has, and the composition may really crystallise or unmix.", "cells": 6, "density": {"method": "The volume that VASP's r²SCAN+rVV10 gave after the learned potential's quench.", "known_error": "It was 4% from the measured density (root mean square) in 45 oxide glasses and dense films.", "g_per_cm3": 6.4}, "thermal_conductivity": {"method": "Calculated by the harmonic theory of Allen and Feldman, in r²SCAN+rVV10 without spin, by our plane-wave PAW DFT code. That relaxed each cell's atoms again at its volume, to 0.003 eV/Å, and found its force constants by perturbation theory, at 500 eV and Γ. They were interpolated to 4×4×4 wavevectors, with the long-ranged forces of the Born charges. A mode's diffusivity sums its couplings to the others by the heat flux, and we gave that sum's delta function a Gaussian's standard deviation of 0.99 to 1 meV, which is four spacings of the lower half of the modes. The modes have Bose–Einstein statistics, and the structure is frozen at every temperature. Anharmonicity, the long free paths of sound waves, any electrons' heat and a film's interfaces are left out.", "known_error": "It usually reads low, and it failed its check on films. For about 55 bulk oxide glasses at room temperature, it gave a median 0.8 of the measured value, and 0.65 to 1.1 for eight in ten. About a quarter of those were measured as diffusivities, which we multiplied by our own heat capacities. For 19 oxide and nitride films the median was 0.8 too, but that range was 0.5 to 1.6, and it predicted the changes between one laboratory's films no better than assuming none. In–Zn and In–Ga–Zn oxides read 0.45 to 0.75, and no oxide of Hf or Zr could be checked. Other temperatures are nearly unchecked, and the cold values can be much lower still, as Si₃N₄'s was at 100 K.", "numerical_tests": "In tests on three to fourteen oxide cells each, other k-points, a higher cutoff or HSE06 moved the value at 300 K by under 2%. Twice the atoms moved Al₂O₃'s by 2%, and SiO₂'s by −1 ± 8%. VASP's force constants, with our own sum, agreed within 3% in two cells.", "cautions": ["Some of these results are doubtful; see the notes after them."], "at_300_k_w_per_m_k": 0.778, "its_standard_error_over_the_cells": 0.02, "by_cell_at_300_k_w_per_m_k": {"1": 0.806, "2": 0.732, "3": 0.77, "4": 0.849, "5": 0.763, "6": 0.749}, "thermal_diffusivity_at_300_k_mm2_per_s": 0.314, "by_temperature_w_per_m_k": {"100 K": 0.438, "150 K": 0.574, "200 K": 0.668, "250 K": 0.733, "300 K": 0.778, "400 K": 0.832, "500 K": 0.862, "600 K": 0.879}, "notes_on_the_results": {"cautions": ["In cell 6, the Bragg reflections are near or over our limit for a glass, so there may be some crystalline order."]}}, "minimum_thermal_conductivity": {"method": "Cahill and Pohl's formula, for comparison, with the speeds of sound from Voigt's averages of VASP's r²SCAN+rVV10 elastic constants. For those a learned potential proposed how the ions follow a strain.", "known_error": "For about 75 oxides and nitrides, the value at 300 K was a median 1.0 times the measured one, and 0.7 to 1.6 for eight in ten. Such cells' Young's moduli average about a fifth under the measured ones, so the speeds are probably a tenth low.", "longitudinal_and_transverse_speeds_km_per_s": [5.04, 2.56], "at_300_k_w_per_m_k": 0.91, "at_high_temperature_w_per_m_k": 1.0}, "thermodynamics": {"method": "Our harmonic sums over the same r²SCAN+rVV10 modes of our DFT code, at constant volume.", "known_error": "They weren't checked against measurements. They leave out anharmonicity, expansion, the glass transition and the configurational entropy.", "heat_capacity_j_per_g_k": {"100 K": 0.173, "150 K": 0.251, "200 K": 0.312, "250 K": 0.356, "300 K": 0.387, "400 K": 0.427, "500 K": 0.449, "600 K": 0.462}, "vibrational_entropy_at_300_k_j_per_k_and_mole_of_atoms": 21.6, "zero_point_energy_mev_per_atom": 63.1}, "vibrations": {"method": "Our sums over the same harmonic r²SCAN+rVV10 modes and Allen–Feldman diffusivities of our DFT code, with the cells pooled. A participation ratio is 1 where all atoms share a mode's energy equally.", "known_error": "They weren't checked against measurements. In four cells of various glasses, VASP's wavenumbers agreed within about 5 cm⁻¹ (root mean square). So small a cell describes the lowest band poorly, and overstates a localised mode's participation ratio.", "columns": ["per cent of the modes", "their mean diffusivity in mm²/s", "per cent of the conductivity at 300 K", "their mean participation ratio at Γ", "per cent of the infrared intensity at Γ, by the Born charges of every cell"], "by_wavenumber_per_cm": {"0 to 50": [1.8, 0.859, 6.5, 0.18, 0.3], "50 to 100": [9.0, 0.479, 17.4, 0.28, 1.1], "100 to 150": [11.9, 0.411, 19.4, 0.32, 2.0], "150 to 200": [9.9, 0.369, 14.1, 0.37, 4.3], "200 to 250": [9.1, 0.275, 9.2, 0.38, 5.7], "250 to 300": [7.3, 0.198, 5.1, 0.34, 7.0], "300 to 350": [6.5, 0.203, 4.4, 0.29, 9.7], "350 to 400": [6.0, 0.233, 4.4, 0.26, 13.0], "400 to 450": [6.1, 0.265, 4.8, 0.26, 17.0], "450 to 500": [6.5, 0.264, 4.6, 0.26, 13.6], "500 to 550": [6.3, 0.245, 3.8, 0.25, 9.0], "550 to 600": [5.7, 0.219, 2.8, 0.23, 6.2], "600 to 650": [5.4, 0.18, 2.0, 0.18, 4.9], "650 to 700": [4.7, 0.128, 1.1, 0.13, 3.7], "700 to 750": [2.6, 0.079, 0.3, 0.08, 1.7], "750 to 800": [0.9, 0.021, 0.0, 0.03, 0.8], "800 to 850": [0.3, 0.002, 0.0, 0.02, 0.2]}}, "dielectric_response": {"method": "Perturbation theory in r²SCAN+rVV10 by our DFT code, on a shifted 2×2×2 mesh, with the ions' part from the harmonic modes at Γ. One soft mode can dominate that part in a cell, so these are medians over every cell.", "known_error": "These weren't themselves checked against measurements. In 356 oxide cells both constants were a median 2% above those of a method in VASP, whose static constant erred by about 25% against measured oxides. That one was 1.6 to 1.8 times too high for five of nine films with much La or Zr, and only 0.4 to 0.6 of the four highest measured constants, those of Nb₂O₅, SrTa₂O₆, LaLuO₃ and a bismuth borate.", "electronic_dielectric_constant": 4.2, "static_dielectric_constant": 14.5, "mean_born_charges_e": {"Ga": 2.97, "In": 3.23, "O": -2.1}}, "notes_on_the_results": {"remarks": ["1 of the 6 melts showed Bragg peaks at first, and ended amorphous only when cooled again, faster."]}, "run_times": ["r²SCAN+rVV10 relaxation, perturbation theory with a field and Allen–Feldman sums in our DFT code, 6 runs (100 atoms): 663 to 754 s each on 16 vCPUs (AMD EPYC)."]}